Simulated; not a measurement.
{"formula": "Ru4Ga3Sn", "space_group": "P4/mmm", "property": "Mössbauer parameters", "of": {"nucleus": "119Sn"}, "method": {"name": "r²SCAN", "program": "dft", "known_error": "In our tests its isomer shifts missed 27 measured ones by 0.12 mm/s on average, and its splittings were typically a quarter off, and too large for tin(II)."}, "notes": ["The parameters are for atoms at rest. Velocities are for the γ ray of 23.87 keV. The splitting has the sign of eQVzz, for the excited level's tabulated quadrupole moment Q of −132 mb (Stone, IAEA, INDC(NDS)-0833, 2021).", "The isomer shift is against CaSnO₃ or SnO₂, from the density at the nucleus by a straight line that is fitted to the measured shifts of 27 sites. How well it ranks similar crystals hasn't been tested.", "Spin–orbit coupling is left out, which can move the gradients at and beside Sn. In our tests it moved some heavy elements' by next to nothing, and Bi's in Bi₂Se₃ by over half."], "values": {"sites": {"Sn": {"isomer_shift_mm_per_s": 1.16, "quadrupole_splitting_mm_per_s": -0.02, "Vzz_1e21_V_per_m2": 0.27, "asymmetry": 0, "Vzz_axis": "along c"}}}, "structure": {"cell": {"a": 4.317, "c": 6.107}, "sites": [["Ru", "4i", 0, 0.5, 0.2423], ["Ga", "1a", 0, 0, 0], ["Ga", "1b", 0, 0, 0.5], ["Ga", "1c", 0.5, 0.5, 0], ["Sn", "1d", 0.5, 0.5, 0.5]], "relaxed_in": "r²SCAN", "starting_structure": "a calculated one from the Alexandria database"}, "ground_state": {"method": "r²SCAN", "program": "dft", "energy_above_hull_meV_per_atom": 25, "magnetic_order": "none"}, "notes_on_the_results": {"notes": ["By Löwdin's projections, Sn's valence shell holds 1.08 s and 2.51 p electrons, of which the p orbital along the axis of Vzz holds 0.83 electrons, and the two across it 0.84 each on average. These counts move charge from anions to cations, so they compare only between sites with like neighbours, and to about 0.03 electron. In our tests an imbalance of under 0.2 electron followed the gradient poorly. In a few test crystals an s electron was worth about +3.6 mm/s of shift, and a p electron −0.4."]}, "run_times": {"this_property": ["r²SCAN single point with electric field gradients (8 atoms, 3,528 k-points): 16 s on 16 vCPUs (AMD EPYC).", "r²SCAN single point with electric field gradients (8 atoms, 1,694 k-points): 25 s on 4 vCPUs (AMD EPYC).", "r²SCAN single point (8 atoms, 768 k-points): 19 s on 4 vCPUs (AMD EPYC).", "Together these used 7.2 vCPU-minutes."]}}